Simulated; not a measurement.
{"formula": "BaSiO3", "space_group": "P2_12_12_1", "property": "vacancy", "of": {"defect": "Ba vacancy", "charge": 0}, "method": {"name": "r²SCAN supercell, relaxed in a fixed cell", "program": "dft", "known_error": "In 25 pure metals the vacancy's energy was 0.3 eV from the measured one on average and up to 1.1 eV off, and five vacancies other than O's in compounds with a gap were 0.2 to 1.1 eV too low; no alloy or metallic compound was checked, and of magnetic compounds only two oxides, whose O vacancies were 0.3 and 0.9 eV too high."}, "notes": ["Only the neutral defect was calculated, though in a crystal with a gap a charged one may cost less.", "The remaining notes are on the crystal's structure and ground state.", "A real form can lie above another if it is made at high pressure or temperature. DFT can also misrank two forms, as r²SCAN puts rutile above anatase, and hcp Co above bcc.", "The gap in r²SCAN is typically 20 to 30% too narrow, by our tests."], "structure": {"cell": {"a": 4.589, "b": 5.618, "c": 12.475}, "sites": [["Ba", "4a", 0.229, 0.1867, 0.1426], ["Si", "4a", 0.1759, 0.8004, 0.9266], ["O", "4a", 0.1771, 0.2794, 0.5434], ["O", "4a", 0.2408, 0.0762, 0.904], ["O", "4a", 0.2436, 0.6141, 0.8329]], "relaxed_in": "r²SCAN", "starting_structure": "a calculated one from the Materials Project"}, "values": {"formation_energy_with_its_atom_put_in_its_element_eV": null, "element_as": null, "change_of_net_moment_muB": null}, "ground_state": {"method": "r²SCAN", "program": "dft", "energy_above_hull_meV_per_atom": 15, "magnetic_order": "none"}, "notes_on_the_results": {"notes": ["Its energy isn't settled. Of the 44 atoms over 5.0 Å away, it moves 2 by more than the 0.5 Å that is allowed. The largest such move is O's 0.68 Å, so the supercell may be too small for it, or the crystal unstable. In a supercell of 80 atoms that repeats every 10.8 Å, the calculation gave 10.92 eV for the vacancy, against bcc Ba (space group Im-3m). The cell's net moment changed by 2.00 μB. A lone vacancy's energy in this crystal may be very different, so nothing here counts as a value. A learned potential (PET-OMat) gave DFT its first guess. Four further starting structures for DFT had a new bond between two of the vacancy's anions. Those gave no clearly lower form.", "The remaining notes are on the crystal's structure and ground state.", "The crystal lies 15 meV per atom above another structure of this formula, one from the Materials Project in space group C2/c."]}, "run_times": {"this_property": ["The learned potential PET-OMat, relaxations of a supercell with a vacancy (79 atoms, 1 defect position): 3.6 min on 16 vCPUs (AMD EPYC).", "r²SCAN relaxation in a fixed cell, 13 runs (6 k-points): from 30 s (79 atoms, 6 steps) to 2.3 min (79 atoms, spin-polarised, 9 steps) on 16 vCPUs (AMD EPYC), summing to 17 min.", "r²SCAN single point, 26 runs (79 atoms, spin-polarised): from 31 s (6 k-points) to 97 s (16 k-points) on 16 vCPUs, summing to 20 min.", "r²SCAN single point, 2 runs (20 atoms): 21 s (24 k-points) and 40 s (64 k-points) on 4 vCPUs (Intel Xeon).", "Together these used 11 vCPU-hours.", "Its runs, timed or not, include those on the perfect crystal, but not any shared ones behind its element's energy."]}}